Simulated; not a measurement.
{"series": "Knocking Hf, kicked with any ligands of its own, off a rearranged form of bare monoclinic HfO₂(001), along the normal, after a modification (12 in the cell, or 11.4 per nm²)", "what_changes": "the modifier, and with it the site", "about": "These values are gathered from the members' own records, and the series may have further members that aren't given here. A pair of members is compared in the methods that have both. The methods disagree on it if two put it in opposite orders, each by more than any stated margin, and it's otherwise too close to tell if one is within that margin. Signs are counted likewise. A percentage is null where the mean size is within the margin. Agreement between methods doesn't show that they're right.", "quantities": [{"quantity": "the least kick that takes it off, in eV", "methods_and_checks": ["Molecular dynamics in r²SCAN in VASP, on few k-points, with each threshold found to within 3%. Where surfaces are compared, each has one site, chosen for its few bonds to the host, and beside a foreign atom if any is. It needn't be the easiest site. A group's atoms all get the same velocity, and the threshold for a recoil of just one of them could be quite different. A sample was searched again in other functionals. Three thresholds in r²SCAN were checked against electron-beam damage. A threshold's largest part is the energy to free an atom, which was checked by 24 elements' cohesive energies, without zero-point or spin–orbit terms. In r²SCAN those are a mean of 0.36 eV (6%) off, and the differences between elements 0.51 eV (25%), of which 94% have the right sign. The three thresholds meet the marks that were set beforehand, and those differences miss theirs, of 20%. Neither check has a surface of this sort, so it's unchecked."], "members": [{"member": "O replaced by S: Hf from atom 68, with 7 bonds to O and S", "note": "HfS₂ leaves. It probably has to squeeze past another atom.", "r²SCAN": 20.6}, {"member": "added HCl: HfCl₃(OH₂) from atom 54, with 2 bonds to Cl", "note": "HfCl₄(OH₂) leaves. Its own record lists doubts.", "r²SCAN": 2.4}]}, {"quantity": "the frozen removal energy, in eV", "methods_and_checks": ["In VASP, on few k-points. The energy to take the kicked atoms far away with every atom frozen, theirs and the slab's, as single points on the r²SCAN structure. The slab and the free atoms are each neutral, and each the lowest that a few starting spins led to. The other methods start from r²SCAN's electronic states, and only rVV10 has long-range dispersion. Nothing relaxes, so it's more than a desorption energy. It can't be measured."], "members": [{"member": "O replaced by S: Hf from atom 68, with 7 bonds to O and S", "r²SCAN": 17.71, "r²SCAN+rVV10": 18.05, "PBEsol": 17.85, "RPBE": 15.88, "HSE06": 18.0}, {"member": "added HCl: HfCl₃(OH₂) from atom 54, with 2 bonds to Cl", "note": "Its own record lists doubts.", "r²SCAN": 6.64, "r²SCAN+rVV10": 7.17, "PBEsol": 6.46, "RPBE": 5.23, "HSE06": 6.48}], "agreement": {"margin": 0.1, "all methods": {"on_each_member's_sign": {"agree": 2, "disagree": 0}, "on_each_pair's_order": {"agree": 1, "disagree": 0}}, "r²SCAN+rVV10 against r²SCAN": {"on_each_member's_sign": {"agree": 2, "disagree": 0}, "on_each_pair's_order": {"agree": 1, "disagree": 0}, "mean_difference": 0.435, "mean_absolute_difference_as_percent_of_the_mean_size": 3.6, "mean_absolute_difference_in_changes_between_members_as_percent_of_their_mean_size": 1.7}, "PBEsol against r²SCAN": {"on_each_member's_sign": {"agree": 2, "disagree": 0}, "on_each_pair's_order": {"agree": 1, "disagree": 0}, "mean_difference": -0.02, "mean_absolute_difference_as_percent_of_the_mean_size": 1.3, "mean_absolute_difference_in_changes_between_members_as_percent_of_their_mean_size": 2.9}, "RPBE against r²SCAN": {"on_each_member's_sign": {"agree": 2, "disagree": 0}, "on_each_pair's_order": {"agree": 1, "disagree": 0}, "mean_difference": -1.62, "mean_absolute_difference_as_percent_of_the_mean_size": 13.3, "mean_absolute_difference_in_changes_between_members_as_percent_of_their_mean_size": 3.8}, "HSE06 against r²SCAN": {"on_each_member's_sign": {"agree": 2, "disagree": 0}, "on_each_pair's_order": {"agree": 1, "disagree": 0}, "mean_difference": 0.065, "mean_absolute_difference_as_percent_of_the_mean_size": 1.8, "mean_absolute_difference_in_changes_between_members_as_percent_of_their_mean_size": 4.1}}}]}